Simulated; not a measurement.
{"formula": "Cs2Cu2CrTe4", "space_group": "C2/m", "property": "Bader charges", "method": {"name": "r²SCAN+rVV10, with Bader's analysis of the density", "program": "our DFT code", "known_error": "In our tests on over 100 crystals, our DFT code's and VASP's mean charges of an element differed by 0.01 e in the median, and by about 0.3 e at most, in perchlorates, where our DFT code's match a calculation with all the electrons."}, "notes": ["Sites are numbered by element in the order of the structure's list, and are given only where an element's atoms differ by 0.05 e or more.", "A Bader charge is not an oxidation state: in a salt it's usually smaller, and in an alloy it also counts how the atoms share the space.", "Our own script averages the atoms' charges, and gives any maximum of the density on a bond between two like atoms of a non-metal or metalloid to those atoms.", "Electrons between the atoms, as in an electride, count as an atom's unless the density has a maximum there.", "The values leave out spin–orbit coupling.", "The remaining notes are on the crystal's structure and ground state.", "r²SCAN+rVV10 can give a metal moments that are too large, or that the real one lacks, and can choose the wrong order."], "caution": "The crystal's structure or ground state is in some doubt; see the notes after the results.", "values": {"mean_charges_e": {"Cs": 0.73, "Cu": 0.2, "Cr": 1.06, "Te": -0.73}, "charges_of_unlike_sites_e": {"Te1": -0.61, "Te2": -0.84}, "mean_basin_volumes_Å3": {"Cs": 36.6, "Cu": 15.0, "Cr": 12.6, "Te": 37.8}}, "structure": {"cell": {"a": 15.635, "b": 4.11, "c": 8.76, "beta": 108.32}, "sites": [["Cs", "4i", 0.1315, 0, 0.5583], ["Cu", "4i", 0.3049, 0, 0.0125], ["Cr", "2a", 0, 0, 0], ["Te", "4i", 0.1858, 0, 0.164], ["Te", "4i", 0.4764, 0, 0.1965]], "relaxed_in": "r²SCAN+rVV10", "starting_structure": "a calculated one from the Alexandria database"}, "ground_state": {"method": "r²SCAN+rVV10", "program": "our DFT code", "energy_above_hull_meV_per_atom": 9, "magnetic_order": "ferromagnetic", "kind_of_order_is_decided_in_this_method": false}, "notes_on_the_results": {"notes": ["The remaining notes are on the crystal's structure and ground state.", "The magnetic order is undecided, since the lowest states are too close to rank with confidence."]}, "run_times": {"this_property": ["Our DFT code, r²SCAN+rVV10 single point with Bader charges (9 atoms, 432 k-points, spin-polarised): 1.8 min on 16 vCPUs (Intel Xeon)."]}}